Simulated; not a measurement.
{"formula": "Li14Tc2N9", "space_group": "P-3", "property": "magnetic ground state among collinear orders", "method": {"name": "r²SCAN", "program": "dft", "known_error": "On metals with no moment on V to Ni or in an f shell in our tests, it told rightly whether a magnet has a net moment or is an antiferromagnet in 4 of 7, gave moments to 7 of 18 that have no magnetic order, and made weak magnets' moments several times too large. Its competing phases and elements may have used any of our builds. Put on one zero, their energies agreed within 0.13 meV per atom in nine of ten, but about one magnetic run in fifty ended in another state."}, "notes": ["The moments are spins alone, and a site's is that within a sphere whose radius is about 0.4 of its atom's shortest bond.", "The polarisation is averaged over about 0.1 eV."], "caution": "Some of these results are doubtful; see the notes after them.", "values": {"magnetic_order": "ferromagnetic", "kind_of_order_is_decided_in_this_method": false, "net_moment_μB_per_formula_unit": 1.0, "magnetisation_T": 0.046, "site_moments_μB": {"Tc": 0.21}, "spin_polarisation_at_fermi_level_percent": 98, "whole_band_gap_of_the_insulating_spin_eV": 1.77, "list_of_orders": [{"order": "parallel spins", "energy_meV_per_magnetic_atom": 0}, {"order": "spins opposed in none of the Tc–Tc pairs at 5.25 Å and all at 5.53 Å", "energy_meV_per_magnetic_atom": 2.8}, {"order": "spins opposed in 1/3 of the Tc–Tc pairs at 5.25 Å and 1/3 at 5.53 Å", "energy_meV_per_magnetic_atom": 3.4}, {"order": "spins opposed in 1/3 of the Tc–Tc pairs at 5.25 Å and 2/3 at 5.53 Å", "energy_meV_per_magnetic_atom": 6.8}, {"order": "spins opposed in all of the Tc–Tc pairs at 5.25 Å and none at 5.53 Å", "energy_meV_per_magnetic_atom": 10.1}]}, "structure": {"cell": {"a": 5.905, "c": 8.348}, "sites": [["Li", "2c", 0, 0, 0.2375], ["Li", "6g", 0.0454, 0.345, 0.0818], ["Li", "6g", 0.0746, 0.7025, 0.4109], ["Tc", "2d", "1/3", "2/3", 0.7394], ["N", "1a", 0, 0, 0], ["N", "2d", "1/3", "2/3", 0.9563], ["N", "6g", 0.054, 0.6909, 0.6632]], "relaxed_in": "r²SCAN", "starting_structure": "a calculated one from the Alexandria database"}, "ground_state": {"method": "r²SCAN", "program": "dft", "energy_above_hull_meV_per_atom": 0}, "notes_on_the_results": {"notes": ["By their coarse meshes of k-points, the list's energies can be several meV off.", "The magnetic order is undecided, since the lowest states are too close to rank with confidence. One of them has opposed spins and no net moment, and the values are for another. DFT often gives a metal weak moments that the real one lacks, so this one's may not be real.", "This is the lowest state found from nine collinear starts. The list's distances and energies, per Tc, are from rougher runs with fewer k-points, on the structure relaxed from parallel spins. With the full k-points, and relaxed only where that promised a gain, the best other state lies 2.9 meV per Tc higher. The list leaves out the state without moments, which lies at +13.1.", "It is a half-metal, with its gap in the minority spin."]}}